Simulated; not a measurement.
{"formula": "Zn3MnSe4", "space_group": "P-43m", "property": "refractive index and optical absorption", "method": {"name": "r²SCAN by independent particles, moved to HSE06's gap, without excitons, local fields, phonons or spin–orbit coupling", "program": "dft", "known_error": "We have no test on magnets, and in our tests on 54 other crystals with direct gaps over 1.2 eV, it missed the refractive index measured below the gap by 3% on average."}, "notes": ["In a magnet one shift for all transitions is crude, and those within an ion's own shell, which colour many such crystals, are missing. Its magnetic order, with its orbitals, has less symmetry than the given structure, and so adds to any difference between polarisations. Domains, or warmth, would average that part out.", "The onsets share the error of HSE06's gap. In our tests on eight chalcogenides of divalent manganese, HSE06 missed the measured gap by 0.3 eV on average, and was about 1 eV too narrow in the one oxide.", "The remaining notes are on the crystal's structure and ground state.", "r²SCAN can choose the wrong magnetic order, or give one to a crystal that really has none."], "caution": "Some of these results are doubtful; see the notes after them.", "structure": {"cell": {"a": 5.735}, "sites": [["Zn", "3c", 0, 0.5, 0.5], ["Mn", "1b", 0.5, 0.5, 0.5], ["Se", "4e", 0.2447, 0.2447, 0.2447]], "relaxed_in": "r²SCAN", "starting_structure": "a calculated one from the Alexandria database"}, "values": {"refractive_index_at_long_wavelengths": 2.45, "electronic_permittivity": 5.98, "refractive_index_at_589_nm": 2.62, "abbe_number": null, "onset_of_direct_absorption_at_1_per_μm_eV": 2.46, "onset_above_band_gap_eV": 0.05, "onset_of_direct_absorption_at_10_per_μm_eV": 3.45, "direct_absorption_at_589_nm_per_μm": 0, "efficiency_of_an_ideal_solar_cell_0.5_μm_thick_by_direct_absorption_percent": 12.8}, "ground_state": {"method": "r²SCAN", "program": "dft", "energy_above_hull_meV_per_atom": 123, "magnetic_order": "antiferromagnetic"}, "notes_on_the_results": {"notes": ["Every transition is moved up by 0.63 eV, which makes the least direct gap 2.41 eV, as in HSE06. That is also its band gap.", "The transition across r²SCAN's least direct gap is allowed: its Kane energy 2|p|²/m is 3.86 eV, as a mean over polarisations. That is summed over the 2 transitions within about 0.03 eV of the lowest. Another strong transition lies only 0.07 eV higher, and isn't counted.", "The polarisations' onsets lie close together: their spread, from where one reaches 1 per μm to where all do, is 0.07 eV.", "Up to 9 eV, the mean ε₂, smoothed by 0.1 eV, has peaks of 8.3 at 5.4 eV and 9.4 at 7.0 eV.", "The mean index rises by 0.2010 from 656 to 486 nm, for an Abbe number of 8.1, which doesn't count, since the crystal absorbs at or near those wavelengths.", "Sunlight (AM1.5G) offers 7.4 mA/cm² above the band gap of 2.41 eV, of which a film 500 nm thick on a mirror, with no reflection at its front, absorbs 6.6. With only the radiative loss of a perfect absorber with that gap, a film's efficiency would be 12.8%.", "The order of its spins splits polarisations that the given structure makes alike, so the spread of the onsets is unsure, and the birefringence may owe something to that order.", "The remaining notes are on the crystal's structure and ground state.", "Another structure of this formula, one built by analogy with a form of MgZn₃Se₄, in space group I-42m, lies 110 meV per atom below the crystal.", "Without a U, the gap in r²SCAN of a compound with moments on an open d shell can be several times too narrow."]}, "run_times": {"this_property": ["HSE06 single point with band energies (16 atoms, 18 k-points, bands at 4 k-points, spin-polarised): 37 s on 16 vCPUs (Intel Xeon).", "r²SCAN single point with independent-particle optics (16 atoms, 128 k-points, 195 bands, k·p interpolation between the k-points, spin-polarised): 90 s on 16 vCPUs (Intel Xeon).", "r²SCAN single point with independent-particle optics (16 atoms, 128 k-points, 1 k-point for the optics, 38 empty bands, spin-polarised): 37 s on 16 vCPUs (AMD EPYC).", "Together these used 44 vCPU-minutes."]}}